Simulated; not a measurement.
{"formula": "Ag2HgSnSe4", "space_group": "Pmn2_1", "property": "point defect", "of": {"defect": "Sb on Sn's site"}, "method": {"name": "r²SCAN+rVV10 supercell at one k-point, searched from several starting structures in PBEsol, corrected for its size, and set against HSE06's band edges, with the energies of the states that are stable or nearly so from a larger supercell of 96 atoms", "program": "VASP 6.6.1, with our DFT code for the band edges and the permittivity, and pydefect 0.10.1 for the correction", "known_error": "Twenty donors' levels were 0.15 eV from measured ones on average, but the seven deeper than 0.1 eV were 0.4 off and the worst 1.4; formation energies were 0.5 eV off for Schottky and Frenkel pairs, nearly all in halides, and a like calculation of neutral oxygen vacancies was 0.8 eV off; those tests had no larger supercell and no host whose gap r²SCAN closes."}, "notes": ["Charges from +1 to −1 were calculated, in a supercell of 48 atoms whose images lie 10.3 Å apart. There, at one mean-value k-point, away from Γ, VASP relaxed 13 defect structures with PBEsol, and then, with r²SCAN+rVV10, the best at each charge that the defect held. A relaxation stops, often at its first step in the second functional, once it is predicted to gain under 4 meV more in the first or 8 meV in the second, and that gain is counted. One that runs out of steps may have up to 50 meV left. The size correction (after Kumagai and Oba) uses a static permittivity taken as 12.4 to 16.6 by axis. In our DFT code's perturbation theory with r²SCAN a polar vibration is too near zero in frequency to fix the permittivity, and that vibration is taken as real and very soft. That functional gives this crystal next to no gap, so the permittivity is a rough one, from a coarse k-mesh that avoids the points of high symmetry.", "Only the nearest neighbours are listed, so longer bonds may be left out.", "The remaining notes are on the crystal's structure and ground state.", "r²SCAN+rVV10 puts Cu's and Ag's filled d levels too high, so such a compound's gap is typically 0.6 to 1.1 eV too narrow, and can close."], "caution": "Some of these results are doubtful; see the notes after them.", "structure": {"cell": {"a": 8.386, "b": 7.45, "c": 7.073}, "sites": [["Ag", "4b", 0.2438, 0.1794, 0], ["Hg", "2a", 0, 0.3518, 0.4695], ["Sn", "2a", 0, 0.6678, 0.9791], ["Se", "2a", 0, 0.3489, 0.8529], ["Se", "2a", 0, 0.6828, 0.3408], ["Se", "4b", 0.2554, 0.1562, 0.3665]], "relaxed_in": "r²SCAN+rVV10", "starting_structure": "a measured one from the Crystallography Open Database"}, "values": {"host_band_gap_eV": 0.43, "stable_charges": [1, 0], "further_charges_may_be_stable": true, "transition_levels": [{"charges": "+1/0", "above_valence_band_eV": null, "below_conduction_band_eV": null}], "formation_energy_with_fermi_level_at_valence_band_top_eV": {"+1": 0.17, "0": null, "-1": 1.46}, "formation_energy_with_fermi_level_in_mid_gap_eV": 0.39, "growth_for_these_energies": {"favours_the_defect": "most", "chemical_potentials_from_elements_at_0_K_eV": {"Sb": -0.68, "Sn": -1.24}, "in_equilibrium_with": ["the phases into which the crystal would decompose, in its place", "solid HgSe from the Materials Project", "solid SnSe₂ from the Materials Project", "solid Ag₈SnSe₆ from the Materials Project", "solid AgSe₂ (structure by analogy)", "solid HgSb₄Se₈ (structure by analogy)"]}}, "ground_state": {"method": "r²SCAN+rVV10", "program": "our DFT code", "energy_above_hull_meV_per_atom": 14, "magnetic_order": "none"}, "notes_on_the_results": {"notes": ["Aligned by the mean electrostatic potential, HSE06's valence-band top lies 0.30 eV below r²SCAN+rVV10's, and its conduction-band bottom 0.09 eV above r²SCAN+rVV10's, whose gap is 0.04 eV with the supercell's settings. Since its bands meet or nearly do, r²SCAN+rVV10's edges needn't be the same states as HSE06's, so whatever rests on them is rough. Spin–orbit coupling is left out, and may narrow that gap by up to a few tenths of an eV. Unless it is said below, a deep level stays put while those edges move, so its depth changes by that edge's shift.", "With r²SCAN+rVV10, VASP also relaxed the states that are stable or nearly so in a larger supercell, of 96 atoms whose images lie 13.3 Å apart, and corrected them likewise. That changed their energies by +0.01 eV at +1 and +0.01 eV at 0. The results include those changes, while the structures and any other state's energy are the first cell's. Counting from the valence-band top, the first cell alone gave (+1/0) not settled.", "The level (+1/0) isn't settled: at a charge of 0, not every starting structure settled in the search for a distortion that traps its electron. It isn't known whether the defect can turn negative.", "At a charge of +1, it has 4 Se at 2.52 to 2.56 Å, where Sn had 4 Se at 2.56 Å.", "At a charge of −1 it or the atoms near it can rearrange, but the best such structure that was found misses being stable by 0.43 eV where it comes nearest: it has 4 Se at 2.69 to 2.79 Å, where Sn had 4 Se at 2.56 Å, and lies 0.5 Å off the site.", "These energies put the crystal 14 meV per atom above its competing phases of other formulas, which is within the functional's error, so it is taken as level with them, which narrows the chemical potentials' range or fixes them.", "These further numbers aren't settled. By r²SCAN+rVV10's own states, at +1, 0 and −1, (+1/0) lies 0.19 eV inside the conduction band.", "These numbers aren't settled, and are only for information. With the Fermi level at the valence-band top, the formation energy came out at 0.60 eV or less at a charge of 0. A bound isn't a run's energy, but that of the next charge with a weakly bound carrier added."]}, "run_times": {"this_property": ["Our DFT code, r²SCAN single point, 2 runs (16 atoms): 23 s (24 k-points) and 72 s (200 k-points) on 4 vCPUs (Intel Xeon).", "Our DFT code, r²SCAN single point with band energies (16 atoms, 120 k-points, bands at 127 k-points): 4 s on one H100 GPU.", "Our DFT code, r²SCAN single point with band energies, 2 runs (16 atoms, 120 k-points): 14 s (bands at 20 k-points) and 31 s (bands at 18 k-points) on 16 vCPUs.", "Our DFT code, r²SCAN single point with band energies (16 atoms, 54 k-points, bands at 4 k-points): 40 s on 4 vCPUs (Intel Xeon).", "Our DFT code, HSE06 single point with band energies, 2 runs (16 atoms, 36 k-points): 3.4 min (bands at 4 k-points) and 12 min (bands at 3 k-points) on 16 vCPUs (AMD EPYC).", "Our DFT code, HSE06 single point (16 atoms, 36 k-points): 9.7 min on 16 vCPUs (Intel Xeon).", "Our DFT code, r²SCAN DFPT permittivity and Born charges with their ground state (16 atoms, 3×3×3 k-mesh): 6.3 min on 16 vCPUs (AMD EPYC).", "Our DFT code, r²SCAN DFPT Γ-point phonons with their ground state (16 atoms, 3×3×3 k-mesh): 76 min on 16 vCPUs (AMD EPYC).", "pydefect, finite-size charge corrections, 13 runs: 2 to 3 s each on 4 vCPUs (AMD EPYC), summing to 27 s.", "Its runs, timed or not, include those on the perfect crystal, and any on an element, but not those behind its hull of competing phases."]}}